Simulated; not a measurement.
{"formula": "Ca5Al2Sb6", "space_group": "Pbam", "property": "point defect", "of": {"defect": "O on Sb's site", "site": ["Sb", "4h", 0.0241, 0.4002, 0.5]}, "method": {"name": "HSE06 supercell at one k-point, with the atoms held where r²SCAN+rVV10 left them after a search in PBEsol, and corrected for its size", "program": "VASP 6.6.1, with our DFT code for the band gap and the permittivities, and pydefect 0.10.1 for the correction"}, "notes": ["Only the nearest neighbours are listed, so longer bonds may be left out."], "caution": "Some of these results are doubtful; see the notes after them.", "values": {"host_band_gap_eV": 0.63, "stable_charges": [0, -1], "further_charges_may_be_stable": true, "transition_levels": [{"charges": "0/-1", "above_valence_band_eV": null, "below_conduction_band_eV": null}]}, "structure": {"cell": {"a": 12.033, "b": 14.018, "c": 4.456}, "sites": [["Ca", "2a", 0, 0, 0], ["Ca", "4g", 0.0922, 0.2477, 0], ["Ca", "4g", 0.1742, 0.513, 0], ["Al", "4h", 0.169, 0.7117, 0.5], ["Sb", "4g", 0.1612, 0.8212, 0], ["Sb", "4h", 0.0241, 0.4002, 0.5], ["Sb", "4h", 0.1562, 0.0939, 0.5]], "relaxed_in": "r²SCAN+rVV10", "starting_structure": "a calculated one from the Materials Project"}, "ground_state": {"method": "r²SCAN+rVV10", "program": "our DFT code", "energy_above_hull_meV_per_atom": 0, "magnetic_order": "none"}, "notes_on_the_results": {"notes": ["Charges from +1 to −1 were calculated, in a supercell of 78 atoms whose images lie 12.0 Å apart. There, at one mean-value k-point, away from Γ, VASP relaxed twelve defect structures with PBEsol, and then, with r²SCAN+rVV10, the best at each charge that the defect held. A relaxation stops, often at its first step in the second functional, once it is predicted to gain under 4 meV more in the first or 8 meV in the second, and that gain is counted. One that runs out of steps may have up to 50 meV left. The size correction (after Kumagai and Oba) uses a static permittivity of 15.3 to 18.9 by axis, from our DFT code's perturbation theory with r²SCAN. That functional gives this crystal a direct gap of only 0.39 eV, so the permittivity is a rough one, from a coarse k-mesh that avoids the points of high symmetry. Of three sites it is on the one that is lowest at a charge of +1, by 0.50 and 0.75 eV in PBEsol. Its other charges were started only there, and on another site its levels may differ.", "VASP then ran HSE06 on two of the defect's structures and on the perfect cell, with the atoms held. Those are the states that were stable in r²SCAN or might become so, and the hybrid hasn't tested any other charge. The valence-band top is the perfect cell's highest level, moved by r²SCAN's step from its k-point to the true top, and the gap of 0.6 eV is HSE06's by our DFT code. These values leave out spin–orbit coupling, which narrows the ground state's gap by 0.06 eV.", "As the Fermi level rises through the gap, the defect's charge goes from 0 to −1. (0/−1) isn't settled: at a charge of 0, the search for a trapped hole found only one that is spread over many atoms, whose depth this method can't give. It isn't known whether the defect can turn positive.", "Counting from the valence-band top, the study from r²SCAN+rVV10's energies, in the same gap, has (0/−1) not settled.", "At a charge of −1, it has 1 Al at 1.76 Å and 2 Ca at 2.22 Å, where Sb had 1 Al at 2.80 Å, 1 Sb at 2.86 Å and 4 Ca at 3.20 to 3.28 Å (of which 2 Ca are now 4.34 Å away and 1 Sb is now 3.83 Å away), and lies 1.3 Å off the site.", "In HSE06 some of the charge is in a band at a charge of 0, so that state is left out.", "These further numbers aren't settled. A state at a charge of 0 isn't counted, since some of the charge is in a band. If it is counted, then by HSE06's own states, at 0 and −1, (0/−1) lies 0.12 eV inside the valence band. The energy of so spread a hole depends on the cell. At its one k-point, the perfect crystal's highest filled level lies 0.26 eV below the valence-band top, and the hole gains up to 0.06 eV by exchange with itself.", "The study in r²SCAN has this doubt. By a count of its electrons it could be a donor, but no run at a positive charge gave a state that is counted. r²SCAN's valence band lies above HSE06's, and may cover a donor level. So any level near that band may be wrong, and a positive charge may be stable.", "The remaining notes are on the crystal's structure and ground state.", "The ground state's band edges weren't searched for again with spin–orbit coupling, so its gap with that may be too wide.", "In r²SCAN+rVV10, a gap as narrow as this crystal's is often half the real one, or less."], "on_the_method": {"known_error": "Twenty donors' levels were 0.13 eV from measured ones on average, but the eight deeper than 0.1 eV were 0.3 off and the worst 1.2."}}, "run_times": {"this_property": ["Our DFT code, r²SCAN single point, 2 runs (26 atoms): 22 s (12 k-points) and 56 s (81 k-points) on 4 vCPUs (Intel Xeon).", "Our DFT code, r²SCAN single point with band energies (26 atoms, 40 k-points, bands at 71 k-points): 4 s on one H100 GPU.", "Our DFT code, r²SCAN single point with band energies, 2 runs (26 atoms, 40 k-points): 28 s (bands at 12 k-points) and 73 s (bands at 7 k-points) on 4 vCPUs.", "Our DFT code, HSE06 single point with band energies (26 atoms, 12 k-points, bands at 2 k-points): 4.8 min on 32 vCPUs (Intel Xeon).", "Our DFT code, r²SCAN single point with band energies (26 atoms, 32 k-points, bands at 4 k-points): 11 s on 16 vCPUs (Intel Xeon).", "Our DFT code, r²SCAN DFPT permittivity and Born charges with their ground state (26 atoms, 12 k-points): 5.2 min on 16 vCPUs (AMD EPYC).", "Our DFT code, r²SCAN DFPT Γ-point phonons with their ground state (26 atoms, 12 k-points): 36 min on 16 vCPUs (Intel Xeon).", "pydefect, finite-size charge corrections, 12 runs: 2 to 3 s each on 4 vCPUs (AMD EPYC), summing to 35 s.", "Its runs, timed or not, include those on the perfect crystal, and the semilocal search for the defect's structures."]}}